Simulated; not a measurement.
{"formula": "HfTiCu2Sn4", "space_group": "P4mm", "property": "Mössbauer parameters", "of": {"nucleus": "119Sn"}, "method": {"name": "r²SCAN", "program": "dft", "known_error": "In our tests its isomer shifts missed 27 measured ones by 0.12 mm/s on average, and its splittings were typically a quarter off, and too large for tin(II)."}, "notes": ["The parameters are for atoms at rest. Velocities are for the γ ray of 23.87 keV. The splitting has the sign of eQVzz, for the excited level's tabulated quadrupole moment Q of −132 mb (Stone, IAEA, INDC(NDS)-0833, 2021). A site's number counts its element's sites in the structure's order.", "The isomer shift is against CaSnO₃ or SnO₂, from the density at the nucleus by a straight line that is fitted to the measured shifts of 27 sites. How well it ranks similar crystals hasn't been tested.", "Spin–orbit coupling is left out, which can move the gradients at and beside Hf and Sn. In our tests it moved some heavy elements' by next to nothing, and Bi's in Bi₂Se₃ by over half.", "The remaining notes are on the crystal's structure and ground state.", "r²SCAN puts grey tin, the reference for Sn, about 0.1 eV per atom too far below white tin, the metal (against the real difference in Mehl et al., arXiv:2010.07168). So a metal's formation energy can be about 0.1 eV too high for each Sn atom, as our fit to measured intermetallics also finds, with a wide scatter. That changes its energy above the hull only where elemental Sn is a competing phase."], "values": {"sites": {"Sn1": {"isomer_shift_mm_per_s": 1.81, "quadrupole_splitting_mm_per_s": -1.11, "Vzz_1e21_V_per_m2": 13.4, "asymmetry": 0, "Vzz_axis": "along c"}, "Sn2": {"isomer_shift_mm_per_s": 1.75, "quadrupole_splitting_mm_per_s": -1.26, "Vzz_1e21_V_per_m2": 15.2, "asymmetry": 0, "Vzz_axis": "along c"}, "Sn3": {"isomer_shift_mm_per_s": 1.95, "quadrupole_splitting_mm_per_s": 0.96, "Vzz_1e21_V_per_m2": -11.6, "asymmetry": 0.06, "Vzz_axis": "along c"}}, "mean_isomer_shift_mm_per_s": 1.86}, "structure": {"cell": {"a": 4.121, "c": 9.039}, "sites": [["Hf", "1a", 0, 0, 0], ["Ti", "1b", 0.5, 0.5, 0.5009], ["Cu", "2c", 0.5, 0, 0.7468], ["Sn", "1a", 0, 0, 0.57], ["Sn", "1b", 0.5, 0.5, 0.9245], ["Sn", "2c", 0.5, 0, 0.2567]], "relaxed_in": "r²SCAN", "starting_structure": "a calculated one from the Open Quantum Materials Database"}, "ground_state": {"method": "r²SCAN", "program": "dft", "energy_above_hull_meV_per_atom": 51, "magnetic_order": "none"}, "notes_on_the_results": {"notes": ["By Löwdin's projections, Sn1's valence shell holds 1.49 s and 3.18 p electrons, of which the p orbital along the axis of Vzz holds 0.95 electrons, and the two across it 1.11 each on average; Sn2's valence shell holds 1.39 s and 3.18 p electrons, of which the p orbital along the axis of Vzz holds 0.97 electrons, and the two across it 1.11 each on average; Sn3's valence shell holds 1.37 s and 2.75 p electrons, of which the p orbital along the axis of Vzz holds 1.06 electrons, and the two across it 0.85 each on average. These counts move charge from anions to cations, so they compare only between sites with like neighbours, and to about 0.03 electron. In our tests such counts followed large changes of a gradient, but not always those of about 10%. In a few test crystals an s electron was worth about +3.6 mm/s of shift, and a p electron −0.4."]}, "run_times": {"this_property": ["r²SCAN single point with electric field gradients (8 atoms, 2,700 k-points): 50 s on 16 vCPUs (Intel Xeon).", "r²SCAN single point with electric field gradients (8 atoms, 1,210 k-points): 2.4 min on 4 vCPUs (Intel Xeon).", "r²SCAN single point (8 atoms, 576 k-points): 2.4 min on 4 vCPUs (Intel Xeon).", "Together these used 33 vCPU-minutes."]}}